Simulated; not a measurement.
{"formula": "TiC", "space_group": "Fm-3m", "property": "the elastic constants, and the bulk, shear and Young's moduli", "method": {"name": "small strains, starting from the crystal as relaxed in optB86b-vdW", "program": "VASP 6.6.1", "run_in": "optB86b-vdW", "as_run": ["VASP strained the relaxed crystal, in optB86b-vdW."], "in_general": "The cell is strained slightly along each independent direction, its atoms are relaxed, and the elastic constants are read from the stresses, in the ground state's own method and magnetic order. The moduli are Hill's means for a dense polycrystal at 0 K. They say how a perfect crystal gives at first, and nothing of when it yields or breaks. Our DFT code, VASP or ABINIT gives the forces and stresses, and our own scripts fit the constants to them. Outside our DFT code they also relax the atoms, and they correct VASP's stress for its cutoff."}, "notes": ["VASP strained the relaxed crystal, in optB86b-vdW."], "values": {"bulk_modulus_in_GPa": 260, "shear_modulus_in_GPa": 186, "Young's_modulus_in_GPa": 451}, "structure": {"cell": {"a": 4.316}, "sites": [["Ti", "4a", 0, 0, 0], ["C", "4b", 0.5, 0.5, 0.5]], "relaxed_in": "optB86b-vdW", "starting_structure": "a measured one from the Crystallography Open Database"}, "notes_on_the_results": {"notes": ["Elastic constants in GPa (atoms relaxed under strains of about 2%): C₁₁ = 542, C₁₂ = 119, C₄₄ = 171.", "A polycrystal, by Hill's mean: bulk modulus 260 GPa, shear modulus 186 GPa, Young's modulus 451 GPa, Poisson's ratio 0.21."]}, "run_times": {"this_calculation": ["The learned potential PET-OMat, finite-difference Hessian to precondition DFT's relaxation, 2 runs (2 atoms): 1 s each on 4 vCPUs (AMD EPYC).", "VASP, optB86b-vdW relaxation in a fixed cell for the elastic constants, 2 runs (2 atoms, 27×27×27 k-mesh, 1 step): 91 s to 1.8 min each on 16 vCPUs (AMD EPYC).", "Together these used 53 vCPU-minutes."]}}